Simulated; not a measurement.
{"title": "A matched pair for the selective deposition of Mo: Mo(CO)₆, with pyrrole as the inhibitor, on TiN(100) and on SiO₂", "precursor": "Mo(CO)₆ [hexacarbonylmolybdenum]", "inhibitor": "pyrrole", "co-reactant": "H₂ [hydrogen]", "series": ["Selective deposition: each precursor, after pyrrole, on two surfaces. The first is bare TiN(100), and the second is amorphous SiO₂ with 4.1 OH per nm²", "Selective deposition: Mo(CO)₆ [hexacarbonylmolybdenum], after each inhibitor, on two surfaces. The first is bare TiN(100), and the second is amorphous SiO₂ with 4.1 OH per nm²"], "method": "Plane-wave PAW DFT, on periodic slabs. Learned potentials quenched any glass and proposed the poses and paths, and r²SCAN+rVV10 refined the lowest, so it gives the structures, bond lengths and charges. The other functionals' energies are single points on those structures, with hybrids only where the slab has a gap. A lower pose or path may exist, and only a few sorts of first reaction were searched. On a layer those were up to three sorts at what is left of the surface, and one attack on the inhibitor.", "known_errors": "Such calculations failed our test of whether they predict a measured selectivity. A kinetic rule, which we fixed beforehand, turned their energies into a call of growth on one surface, on the other, or with no selectivity. It was right for 22 of 50 published cases (44%), where always saying “no selectivity” is right for 25. Of the 25 selective cases it got 6 and had 3 backwards, and it called 9 of the other 25 selective. Where all the functionals agreed it was right for 19 of 38. On 24 further cases it got 11, as does that same guess. This tests the slabs, the energies and that rule together, and says nothing of any one energy's accuracy. The simpler comparisons of rates that are given here weren't tested themselves, and neither they nor the methods' agreement should be read as a forecast of whether or where a film grows. Each surface is one small, ideal patch, which is taken to stay as it is. A rate is that of the most reactive site that was found, however scarce, so a face with few such sites can seem as reactive as one with many. Steps, grain boundaries, dirt, later reactions, the precursor's decomposition in the gas and the growth of nuclei are left out, so a ratio of first steps' rates isn't a film's selectivity. This method's transition states missed our check against measurements: r²SCAN+rVV10 put 18 of 19, mostly of small molecules on silicon and metals, lower against the gas than experiments do, and was off by 0.38 eV on average (76% of their mean size, or 3.7 decades in a rate at 250 °C), and rev-vdW-DF2 by 0.30 eV (59%). A second check judged r²SCAN+rVV10's mean errors by pass marks that we fixed beforehand. Its measurements are mostly of small molecules, and its desorptions mostly of weakly bound ones, near 200 K. The 55 free-energy barriers to desorption from metals were 22% off, mostly too high, which passes, but is no better than guessing one value for all (rev-vdW-DF2 was 30% off, mostly too low, and misses). Without Au and Ag r²SCAN+rVV10's error is 32%, which would miss. The 31 on bare oxides and graphite were 18% off, which passes (rev-vdW-DF2 was 29% off, and misses). The 20 prefactors of desorption were 1.5 decades off, mostly too high, which only just passes, but is no better than guessing one value for all. The 16 free-energy barriers to a first reaction on metals were 26% off, mostly too low, which misses (rev-vdW-DF2 was 26% off, mostly too low, and misses). The 14 free-energy barriers to a layer's decomposition on metals were 51% off, mostly too high, which misses, and is no better than guessing one value for all (rev-vdW-DF2 was 50% off, and misses). The worst was four times too high, in a perfect layer that left its fragments no free site, and 3 more layers gave no value. The 10 chances that a precursor reacts at a collision were 4.2 decades off, too high in 8, which misses, and is no better than guessing one value for all (rev-vdW-DF2 was 4.0 decades off, too high in 8, and misses). About half of those references are our estimates from the dose that saturates a face, whereas the calculation is for its best site. The 12 chances that H₂ or CH₄ reacts at a collision with a metal were 1.6 decades off, too high in 12, which passes (rev-vdW-DF2 was 1.0 decades off, too high in 10, and passes). The 43 full layers' densities were 27% off, which misses. On metals the outcome was right for 42 of 43 molecules that react on heating, and 18 of 27 that leave whole, which misses. Another 5 of its slowest cases hadn't ended. No rate was checked for a precursor of Mo, Ru or Hf, on a native oxide, or for any precursor on a layer. The SiO₂ slab isn't in its lowest form. The values here count from the slab as it was prepared, unless they say otherwise.", "definitions": "Energies are electronic ones, in eV, with no zero-point term. A binding energy, a top and a reaction energy count from the surface and the molecule apart, and are negative where they lie lower. A reaction's top is its highest saddle, or what stands in for one, and its products may lie higher still. Its barrier is that top above the whole molecule's bound state, as it's given. No barrier was searched between that state and the gas or a path's start, so the desorption barrier is taken as the binding's size. A reaction's values are those of the site where its path was followed, and its product may lie lower at another. A table of the fastest reaction's rates takes each method's own fastest at each temperature. But on a layer each reaction's way in from the gas was followed too, and gives the top where it's the harder step. A layer's loss counts from the intact layer, with any co-reactant apart. It's that of one of the better-held molecules, so a weaker one may go sooner, and the last ones later. A method that has no value for it is given r²SCAN+rVV10's in the fates. Those and the uptakes are a freshly dosed layer's, before any co-reactant. A star marks what is bound to the surface, and ·H a molecule or ligand that has taken up a hydrogen.", "rates": {"about": "Rates are by transition-state theory, from each named method's energies on r²SCAN+rVV10's structures, with a value for each temperature. The spread is the range of the methods' logarithms. rev-vdW-DF2 and optB88-vdW are close kin, so their agreement shows little. Gases are ideal, with their translation, rigid rotation, symmetry number and spin. Calculated vibrations are r²SCAN+rVV10's harmonic ones, of the whole molecule and of the surface's light atoms that it engages. A small imaginary one counts as real, and any under 50 cm⁻¹ is raised to that. Estimated vibrations come from a rule of ours, which turns a gas's rigid motions into soft vibrations and is fitted to calculated ones, so their prefactors are only typical ones. On 919 calculated states, most of them outside that fit, it misses the free energy's thermal part by 12% on average (about 13-fold in a rate at 280 °C), and by far more with bulky ligands, so it's shifted to match a like calculated state where there is one. For a bulky precursor that is bonded or reacting on an insulator's layer, that shift instead comes from fits of ours to how tightly its structure is held, made on about 4,000 calculated states. With each face left out in turn, they miss those states' thermal part by 5% on average (about threefold in a rate at 250 °C). They're less sure in the most crowded states, and at a top that is no saddle. On a conductor's layer the same fits are used, and are less sure, since they were made on insulators. They're corrected there by half of their mean miss on the clean face, for that precursor or else for others. Every site is taken to cover 0.2 nm², to match the calculated one, to ignore its neighbours and to trap each molecule that strikes it while it's empty. Desorption follows from that by detailed balance. “At once” marks a constant over kT/h, about 10¹³ s⁻¹, where this theory fails and no spread is given. A reaction's rate is how fast an unreacted site is converted for good, if that were its only reaction. A product can fall back until its by-product leaves, or until a further step uses it up, which is assumed to take a second. Only the time that a site spends unreacted is counted, so a rate can exceed that step's. A layer's group that leaves as a molecule counts as lost only once it's in the gas. An H atom that splits off an arriving molecule on a metal is assumed not to return. The rate includes the wait for a molecule, so it can't exceed the collisions, and methods that all reach that limit may still differ on the barrier. Tunnelling, other conformers and a weakly bound molecule's free gliding are left out, so the spread isn't the whole error. These are single steps on an ideal face, and not rates of growth.", "celsius": [150, 250, 350], "pressures_Pa": {"precursor": 10, "inhibitor": 100, "co-reactant": 100}}, "surfaces": {"TiN(100)": {"is": "bare TiN(100)", "work_function_eV": {"r²SCAN+rVV10": 2.79}}, "SiO₂": {"is": "amorphous SiO₂ with 4.1 OH per nm²", "note": "This is one patch of 1.5 nm² of one glass, whose sites differ from each other and from other patches'. It has strained small rings, and hollows about 5 Å deep.", "slab's_band_edges_from_the_vacuum_eV": {"r²SCAN+rVV10": {"highest_filled": -8.15, "lowest_empty": -1.93}, "HSE06-D3(BJ)": {"highest_filled": -9.09, "lowest_empty": -1.75}}}}, "precursor_on_the_clean_surfaces": {"TiN(100)": {"whole_molecule": {"held_by": "2 bonds between its C and the face's Ti and 4 bonds between its O and the face's Ti", "shortest_distances_Å": {"its C to the face's Ti": 2.12, "its O to the face's Ti": 2.11}, "its_most_stretched_bond": "Mo–C, by 9%", "bader_charge_of_the_bound_molecule_e": -1.31, "binding_energy_eV": {"r²SCAN+rVV10": -1.66, "rev-vdW-DF2": -1.1, "optB88-vdW": -1.33, "spread": "0.56 eV (34%)"}, "vibrations": "calculated", "desorption": {"log10_prefactor_per_second_at_250_C": 19.5, "log10_rate_constant_per_second": {"r²SCAN+rVV10": [0.3, 4.0, 6.5], "rev-vdW-DF2": [7.0, 9.4, 11.0], "optB88-vdW": [7.2, 9.1]}}}, "fastest_reaction_by_r²SCAN+rVV10_at_250_C": {"equation": "Mo(CO)₆ → Mo(CO)₅* + CO* (one of its paths)", "doubts": ["Some of these results are doubtful; see the notes after them."], "sort": "scission of its Mo–CO bond", "lengths_at_its_top_Å": {"Mo–C, parting": 2.5}, "bader_charge_of_the_gas's_atoms_at_its_end_e": -1.59, "reaction_energy_eV": {"r²SCAN+rVV10": -2.49, "rev-vdW-DF2": -1.81, "optB88-vdW": -2.11, "spread": "0.68 eV (27%)"}, "vibrations": "calculated", "log10_prefactor_per_second_at_250_C": 13.7, "notes_on_the_results": {"doubts": ["Its saddle is DFT's version of a proposed path's top, and wasn't joined to the reactants and the product, so a higher one may lie on the way.", "Its reaction energy is that of a lower form of the product, to which no way was calculated."]}}, "other_reactions": [{"equation": "Mo(CO)₆ → MoC₆O₆*, with new covalent bonds", "no_result": "DFT followed it, but its top, its product or its rate was unsound, so its values are left out. As calculated it wasn't clearly faster than those that are given, though it might be."}, {"equation": "Mo(CO)₆ → Mo(CO)₅* + CO* (one of its paths)", "doubts": ["Some of these results are doubtful; see the notes after them."], "r²SCAN+rVV10": {"reaction_energy_eV": -2.49}, "notes_on_the_results": {"doubts": ["Its saddle is very loose, or another motion's.", "Its reaction energy is that of a lower form of the product, to which no way was calculated."]}}]}, "SiO₂": {"cell": "1.45 nm², 101 atoms before the gas, 1×1 k-points and 540 eV", "whole_molecule": {"held_by": "2 hydrogen bonds between its O and the face's H", "shortest_distances_Å": {"its O to the face's H": 1.9}, "bader_charge_of_the_bound_molecule_e": 0.0, "binding_energy_eV": {"r²SCAN+rVV10": -0.76, "rev-vdW-DF2": -0.64, "optB88-vdW": -0.95, "HSE06-D3(BJ)": -0.89, "ωB97M-V": -0.78, "spread": "0.31 eV (41%)"}, "vibrations": "calculated", "desorption": {"log10_prefactor_per_second_at_250_C": 17.6, "log10_rate_constant_per_second": {"r²SCAN+rVV10": [9.9, 11.4, 12.3], "rev-vdW-DF2": [11.3, 12.5, "at once"], "optB88-vdW": [7.5, 9.5, 10.8], "HSE06-D3(BJ)": [8.3, 10.1, 11.3], "ωB97M-V": [9.6, 11.1, 12.2], "spread": [3.8, 3.0, null]}}}, "fastest_reaction_by_r²SCAN+rVV10_at_250_C": {"equation": "Mo(CO)₆ → Mo(CO)₅* + CO", "sort": "loss of its CO to the gas", "lengths_at_its_top_Å": {"Mo–C, parting": 3.02, "Mo–O, forming": 2.88}, "reaction_energy_with_the_by_product_in_the_gas_eV": {"r²SCAN+rVV10": 0.25, "rev-vdW-DF2": 0.41, "optB88-vdW": 0.06, "HSE06-D3(BJ)": 0.16, "ωB97M-V": 0.05, "spread": "0.36 eV (144%)"}, "desorption_barrier_of_the_by_product_eV": {"r²SCAN+rVV10": 0.11, "rev-vdW-DF2": 0.09, "optB88-vdW": 0.14, "HSE06-D3(BJ)": 0.12, "ωB97M-V": 0.11, "spread": "0.05 eV (45%)"}, "vibrations": "calculated", "log10_prefactor_per_second_at_250_C": 13.3}}}, "inhibitor_on_the_clean_surfaces": {"TiN(100)": {"whole_molecule": {"held_by": "no bond or hydrogen bond, going by distances", "shortest_distances_Å": {"its C to the face's Ti": 2.96}, "bader_charge_of_the_bound_molecule_e": 0.01, "binding_energy_eV": {"r²SCAN+rVV10": -0.8, "rev-vdW-DF2": -0.67, "optB88-vdW": -0.77, "spread": "0.13 eV (16%)"}, "vibrations": "calculated", "desorption": {"log10_prefactor_per_second_at_250_C": 16.1, "log10_rate_constant_per_second": {"r²SCAN+rVV10": [7.8, 9.4, 10.5], "rev-vdW-DF2": [9.4, 10.7, 11.6], "optB88-vdW": [8.1, 9.7, 10.7], "spread": [1.6, 1.3, 1.1]}}}, "fastest_reaction_by_r²SCAN+rVV10_at_250_C": {"equation": "pyrrole → NC₄H₄* + H*, by N–H scission, with the H going to the face's N", "doubts": ["Some of these results are doubtful; see the notes after them."], "sort": "scission of its N–H bond at the face's N", "lengths_at_its_top_Å": {"N–H, parting": 1.37, "H–N, forming": 1.22}, "bader_charge_of_the_gas's_atoms_at_its_end_e": -0.34, "reaction_energy_eV": {"r²SCAN+rVV10": -0.58, "rev-vdW-DF2": -0.33, "optB88-vdW": -0.45, "spread": "0.25 eV (43%)"}, "vibrations": "calculated", "log10_prefactor_per_second_at_250_C": 12.5, "notes_on_the_results": {"doubts": ["By r²SCAN+rVV10 at 250 °C its H could return within a second, so its rate holds only if that H is carried off."]}}, "other_reactions": [{"equation": "pyrrole → C₄H₄N* + H*, by C–H scission, with the H going to the face's N", "r²SCAN+rVV10": {"reaction_energy_eV": 0.3}, "notes_on_the_results": {"doubts": ["At 250 °C its product mostly falls back."]}}, {"equation": "pyrrole → C₄H₄N* + H*, by C–H scission, on the face's metal atoms", "r²SCAN+rVV10": {"reaction_energy_eV": -0.11}}]}, "SiO₂": {"cell": "1.45 nm², 101 atoms before the gas, 1×1 k-points and 540 eV", "whole_molecule": {"held_by": "1 hydrogen bond between its H and the face's O", "shortest_distances_Å": {"its H to the face's O": 1.99}, "bader_charge_of_the_bound_molecule_e": 0.05, "binding_energy_eV": {"r²SCAN+rVV10": -0.9, "rev-vdW-DF2": -0.86, "optB88-vdW": -1.03, "HSE06-D3(BJ)": -0.96, "ωB97M-V": -0.9, "spread": "0.17 eV (19%)"}, "vibrations": "calculated", "desorption": {"log10_prefactor_per_second_at_250_C": 16.2, "log10_rate_constant_per_second": {"r²SCAN+rVV10": [6.8, 8.6, 9.8], "rev-vdW-DF2": [7.3, 9.0, 10.1], "optB88-vdW": [5.2, 7.4, 8.8], "HSE06-D3(BJ)": [6.1, 8.0, 9.3], "ωB97M-V": [6.9, 8.7, 9.9], "spread": [2.1, 1.6, 1.3]}}}, "fastest_reaction_by_r²SCAN+rVV10_at_250_C": {"equation": "OH* + pyrrole → NC₄H₄* + H₂O", "doubts": ["Its top is the highest structure on the lowest way through all that DFT's search calculated, and may be no true saddle.", "Some of these results are doubtful; see the notes after them."], "sort": "condensation of its N–H with the face's O–H group", "lengths_at_its_top_Å": {"N–H, parting": 1.44, "Si–O, parting": 1.74, "H–O, forming": 1.1, "Si–N, forming": 2.23}, "vibrations": "calculated", "log10_prefactor_per_second_at_250_C": 11.6, "notes_on_the_results": {"doubts": ["An approximate top stands in for its transition state, so its rate is rough."]}}, "other_reactions": [{"equation": "pyrrole → NC₄H₄* + H*, by N–H scission, opening one of the face's Si–O bonds", "r²SCAN+rVV10": {"reaction_energy_eV": -0.05}}]}}, "inhibitor_layers": {"TiN(100)": {"form": "a layer of C₄H₄N from pyrrole, held by N–Ti bonds (pyrrole → C₄H₄N* + ½ H₂)", "molecules_in_the_cell": 7, "molecules_per_nm2": 3.9, "height_Å": 4.4, "bonds_to_the_face": {"C–Ti": {"for_each_molecule": 0.4, "mean_Å": 2.6}, "N–Ti": {"for_each_molecule": 1.0, "mean_Å": 2.07}}, "share_of_the_face_hidden_from_above": 0.86, "widest_opening_from_above_Å": 1.8, "widest_opening_with_one_missing_Å": 3.9, "energy_of_adding_the_first_eV": {"r²SCAN+rVV10": -1.28, "rev-vdW-DF2": -1.03, "optB88-vdW": -1.18, "spread": "0.25 eV (20%)"}, "loss_by_H₂": {"equation": "C₄H₄N* + H₂ → pyrrole + H*", "doubts": ["Some of these results are doubtful; see the notes after them."], "reaction_energy_with_the_by_product_in_the_gas_eV": {"r²SCAN+rVV10": 1.05, "rev-vdW-DF2": 0.96, "optB88-vdW": 1.14, "spread": "0.18 eV (17%)"}, "vibrations": "calculated", "log10_rate_per_molecule_per_second": {"r²SCAN+rVV10": [-6.4, -4.5, -3.2], "rev-vdW-DF2": [-6.9, -4.9, -3.6], "optB88-vdW": [-7.0, -5.0, -3.6], "spread": [0.6, 0.5, 0.4]}, "notes_on_the_results": {"doubts": ["A path with a saddle 0.15 eV lower was passed over, for its poorer product or its other stages.", "This is of H₂'s binding. The face has rearranged under the bound molecule, in that 1 of its Ti–C bonds parted. The binding includes that, and no barrier to it was searched for."]}}}, "SiO₂": {"form": "a layer of C₄H₄N from pyrrole, held by N–Si bonds, in place of some of the face's OH (pyrrole + OH* → C₄H₄N* + H₂O)", "molecules_in_the_cell": 4, "bonds_to_the_face": {"N–Si": {"for_each_molecule": 1.0, "mean_Å": 1.72}}, "share_of_the_face_hidden_from_above": 0.57, "widest_opening_from_above_Å": 4.4, "widest_opening_with_one_missing_Å": 6.9, "face's_protons_left_in_the_cell": {"O–H": 2}, "energy_of_adding_the_first_eV": {"r²SCAN+rVV10": 0.33, "rev-vdW-DF2": 0.31, "HSE06-D3(BJ)": 0.24, "ωB97M-V": 0.29}, "notes_on_the_results": {"doubts": ["By r²SCAN+rVV10 this form wouldn't be taken up in 100 s at 100 Pa and then stay for a second, between 100 and 300 °C, so the layer may not form.", "At 200 °C, with the inhibitor at 100 Pa and what it gives off at 0.1 Pa, this layer's free energy is about 1.1 eV a cell above that of the clean face, by r²SCAN+rVV10 and a lone molecule's thermal terms. So it would fill only with more of the inhibitor, or less of that gas."]}}}, "precursor_on_a_full_layer": {"TiN(100)": {"cell": "1.78 nm², with 223 atoms in the slab and its layer, 2×2 k-points and a cutoff of 540 eV", "doubts": ["Some of these results are doubtful; see the notes after them."], "not_searched": ["The clean face's reaction Mo(CO)₆ → MoC₆O₆*, with new covalent bonds wasn't searched here."], "whole_molecule": {"held_by": "bonding of its O to the face's Ti", "shortest_distances_Å": {"its O to the face's Ti": 2.26}, "height_of_its_Mo_above_the_undisturbed_layer's_highest_heavy_atom_Å": 0.4, "bader_charge_of_the_bound_molecule_e": -0.11, "binding_energy_eV": {"r²SCAN+rVV10": -0.67, "rev-vdW-DF2": -0.33, "optB88-vdW": -0.71, "spread": "0.38 eV (57%)"}, "vibrations": "estimated", "desorption": {"log10_prefactor_per_second_at_250_C": 18.2, "log10_rate_constant_per_second": {"r²SCAN+rVV10": [11.2, 12.6, "at once"], "rev-vdW-DF2": ["at once", "at once", "at once"], "optB88-vdW": [10.7, 12.2, "at once"]}}}, "fastest_reaction_by_r²SCAN+rVV10_at_250_C": {"equation": "[C₄H₄N]* + Mo(CO)₆ → [C₄H₄N]Mo(CO)₅* + CO, where the inhibitor's group is in square brackets", "doubts": ["Its by-product was started where a simple model of dispersion holds it well, so it may bind more strongly elsewhere on the surface.", "Some of these results are doubtful; see the notes after them."], "sort": "an attack at a lone pair of the inhibitor's N", "lengths_at_its_top_Å": {"Mo–C, parting": 3.0, "Mo–N, forming": 2.88}, "reaction_energy_with_the_by_product_in_the_gas_eV": {"r²SCAN+rVV10": 0.22, "rev-vdW-DF2": 0.49, "optB88-vdW": 0.17, "spread": "0.32 eV (145%)"}, "desorption_barrier_of_the_by_product_eV": {"r²SCAN+rVV10": 0.19, "rev-vdW-DF2": 0.17}, "vibrations": "estimated", "log10_prefactor_per_second_at_250_C": 12.7, "notes_on_the_results": {"doubts": ["Its saddle wasn't followed down to the reactants and the products.", "Other bonds changed too, or an inhibitor was pushed up, and the energies include that."]}}, "notes_on_the_results": {"doubts": ["The search moved inhibitors by up to 2.1 Å across the face, and the energies include that. No barrier to those moves was calculated, so the layer may block more than this shows."]}}, "SiO₂": "It wasn't calculated, since this layer isn't shown to stay at any of these temperatures, by any of the methods."}, "precursor_on_a_layer_with_one_molecule_missing": {"SiO₂": "It wasn't calculated, since this layer isn't shown to stay at any of these temperatures, by any of the methods."}, "run_times": {"about": "Measured hours of all the calculations that this pair draws on, most of which other records share. A card is a GPU.", "programs": ["dft", "dft", "PET-MAD-S 1.6.0", "simple-dftd3 1.7"], "r²SCAN+rVV10": {"core_hours": 2042.75}, "rev-vdW-DF2": {"core_hours": 175.96}, "optB88-vdW": {"core_hours": 204.34}, "HSE06-D3(BJ)": {"core_hours": 9.48, "card_hours": 0.08}, "ωB97M-V": {"core_hours": 13.69, "card_hours": 0.16}, "searches, and other runs": {"core_hours": 554.47, "card_hours": 0.28}}}